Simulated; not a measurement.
{"formula": "Ag2PdBr2Cl2", "space_group": "Cmce", "property": "effective masses", "method": {"name": "r²SCAN+rVV10 without spin–orbit coupling or phonons, as the bare bands' conductivity masses, averaged over each edge's carriers at 300 K", "program": "The DFT code and BoltzTraP2 26.3.1"}, "notes": ["A carrier's mass is the harmonic mean over directions.", "The distance to the next band is the least at one k-point, among the states within 0.1 eV of the edge.", "Coordinates of k are in the reciprocal axes of the conventional cell.", "The remaining notes are on the crystal's structure and ground state.", "r²SCAN+rVV10 puts Cu's and Ag's filled d levels too high, so such a compound's gap is typically 1 to 2 eV too narrow, and can close."], "caution": "Some of these results are doubtful; see the notes after them.", "structure": {"cell": {"a": 10.129, "b": 8.194, "c": 8.259}, "sites": [["Ag", "8e", 0.25, 0.2302, 0.25], ["Pd", "4a", 0, 0, 0], ["Br", "8d", 0.2422, 0, 0], ["Cl", "8f", 0, 0.193, 0.7951]], "relaxed_in": "r²SCAN+rVV10", "starting_structure": "a calculated one, made by putting other elements into a structure from the Materials Project or the Crystallography Open Database and relaxing it with the learned potential PET-OMat"}, "values": {"electron_mass_mₑ": 2.6, "electron_masses_by_direction_mₑ": {"along a": 1.6, "along c": 3.5, "along b": 4.0}, "electron_density_of_states_mass_mₑ": 3.7, "effective_density_of_conduction_states_at_300_K_per_cm3": 1.8e+20, "conduction_bottom_at": "near k = (0, 0.6, 0)", "distance_to_the_next_conduction_band_eV": 0.0, "hole_mass_mₑ": 0.91, "hole_masses_by_direction_mₑ": {"along c": 0.81, "along a": 0.87, "along b": 1.1}, "hole_density_of_states_mass_mₑ": 2.0, "effective_density_of_valence_states_at_300_K_per_cm3": 7.3e+19, "valence_top_at": "Γ", "distance_to_the_next_valence_band_eV": 0.0}, "ground_state": {"method": "r²SCAN+rVV10", "program": "dft", "energy_above_hull_meV_per_atom": 18, "magnetic_order": "none"}, "notes_on_the_results": {"notes": ["The gap of these bands, 0.88 eV, is well under HSE06's with spin–orbit coupling, 1.94, so their edges may be other states than the real ones, or have other shapes."], "on_the_method": {"known_error": "These bands' gap is far from HSE06's, which our tests don't cover, and a light band's mass can then be off by a factor of two or more."}}, "run_times": {"this_property": ["r²SCAN+rVV10 single point with band energies, 6 runs (14 atoms, 60 k-points): from 14 s (bands at 36 k-points) to 40 s (bands at 320 k-points) on 16 vCPUs, summing to 2.5 min.", "BoltzTraP2, band interpolation and Boltzmann transport (14 atoms, 5 bands, 668 irreducible k-points): 13 s on 4 vCPUs (AMD EPYC).", "Together these used 42 vCPU-minutes."]}}